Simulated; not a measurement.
{"step": "Co(tmeda)Cl2* → CoCl2* + tmeda*", "covered_by": "H*, 16 in the cell, or 10.2 a nm²", "abbreviations": {"tmeda": "tetramethylethylenediamine, C6H16N2"}, "face": "CoSi(100)", "about": "Part of a network of reactions for the thermal atomic layer deposition of CoSi on itself. The slab was cut from the crystal at rev-vdW-DF2's lattice (a = 4.419 Å), and is 7.5 Å thick, with its lowest 50% of atoms held and Co and Si outermost. In rev-vdW-DF2 it had the lowest surface energy, by only 1 to 3%, of 29 endings of 6 low-index faces that aren't polar, each in its smallest cell, at chemical potentials midway between those of the film's equilibria with its two neighbouring solids. In rev-vdW-DF2's tests of this slab with Cl, CO and an adatom, a finer k-mesh than the energies' moved an energy of adsorption by up to 0.008 eV (0.5%), a wider cell (where the site was the same) by 0.005 eV (0.3%), and more held layers by 0.01 eV (0.7%), where the percentages are of those energies' mean size. The clean slab has no moment in rev-vdW-DF2, but r²SCAN+rVV10 has a magnetic state that is 20 meV an atom lower, which isn't used.", "method": "Plane-wave PAW DFT in our DFT code. rev-vdW-DF2 made the structures and vibrations, from starts that learned potentials proposed, and r²SCAN+rVV10, optB88-vdW and RPBE are single points on those structures. optB88-vdW is close kin to rev-vdW-DF2, so their agreement shows little. RPBE has no dispersion, so it binds large fragments too weakly, to the slab and to each other. A star marks what is adsorbed. Energies are electronic, with no zero-point energy unless they say so. PET-MAD ran with D3 dispersion. The slab is Co64Si64, with its lowest 64 atoms held, in a cell of 1.56 nm² by 27.5 Å, with a dipole correction. Its k-mesh is 2×2 shifted for structures and 2×2 shifted for energies, which are extrapolated from a Gaussian smearing of 0.2 eV. Each energy had a search for lower electronic states. rev-vdW-DF2's also tested for a magnet, and the other methods have spin only where it found one. In a bond or a structure the slab's atoms are marked (s) and the layer's (l), and z is from the slab's highest atom under the layer alone. Atoms count as bonded within 1.22 times the sum of their covalent radii plus 0.1 Å, and hollows of different stacking aren't told apart. Wavenumbers are with the slab held still, so by the reduced mass the stretch of a bond to one of its atoms is too low, by up to about half where that atom is much the lighter. The layer is held still too, so the stretch of a heavy atom's bond to one of its light atoms can be several times too low. The layer's copies are spectators, and whatever the equation names is added to them. Every structure has that same count, which stay whole on the slab but are arranged anew, and its energy is taken against the layer alone, as its own search arranged it, which needn't be the lowest way. What is added can squeeze the spectators into the rest of a small cell, which can cost more than on a wide face at this coverage. Only a metal atom that is added, bare or in a complex, may bond to spectators, and not if one of its ligands is their like. Any other bond to one counts as another species, and so as another step. Whether such a layer would form, or last at a process's temperature, isn't tested here. Each reactant and product is at its lowest found, in a cell of its own with the whole layer. But Co(tmeda)Cl2* was sought by landing the free molecule, so a lower form may lie behind a barrier. A path may pass through such a form, and the values still count from the given one.", "the_layer_alone_in_rev-vdW-DF2": {"copies_by_their_bonds": {"H to 1 Co": 8, "H to 1 Co and 1 Si": 8}}, "search": "The learned potential PET-MAD began 64 scans, tried tops in 240 further arrangements of the spectators, and refined the lowest. DFT tried 4 of its lowest paths, and a lower one may exist. Moves between sites, of the spectators too, are taken to be faster than the step.", "known_errors": ["Against 15 barriers of small molecules on Ru, Rh, Ir and NiAl, derived from measurements (three are those of functionals that match molecular beams, one of them RPBE), the mean absolute error was 0.41 eV (46% of the mean size) in rev-vdW-DF2, 0.50 (55%) in r²SCAN+rVV10, 0.35 (39%) in optB88-vdW and 0.16 (18%) in RPBE. On average rev-vdW-DF2 put the 7 from the gas 0.56 eV (77%) too low, the 5 splittings on the surface 0.29 eV (31%) too low and the 3 recombinations 0.28 eV (22%) too high. In rev-vdW-DF2, 29 differences between them of over 0.2 eV (0.87 on average) were 58% off, and 86% had the right sign. So rev-vdW-DF2 missed our pass mark (0.2 eV and 25%, with differences under 50% off and 85% right in sign). RPBE met it. Trends between faces are barely tested. No measured case had a halogen, a precursor or a large ligand, or was on Mo or a silicide.", "In all 26 whole reactions that were checked against tabulated enthalpies (of metal halides, carbonyls and RuO₄), all four methods put the way from the gaseous precursor to the film too far uphill, by a mean 1.6 to 1.9 eV a molecule (47% to 57% of the mean size). Their spread doesn't show this error, and how it's shared among the steps is unknown.", "That check is of clean faces. Among spectators only two values were checked, water's binding among O on Ru and CO's barrier to burning among O on Rh (with 0.44 of a layer, against the measured 0.5), and the mean absolute error was 0.18 eV (20% of the mean size) in rev-vdW-DF2, 0.33 (37%) in r²SCAN+rVV10, 0.18 (21%) in optB88-vdW and 0.27 (30%) in RPBE. These are too few for a pass.", "A lower arrangement may exist. A fragment that is no step's reactant has seldom had such a start.", "Of 161 random states and tops on covered faces, a search twice as long from another seed found one lower by over 0.1 eV for 29 (18%), by 1.12 eV at most, and only a higher one for 25. It found one for 1 of the 2 that had none.", "In 14 random cases with no spin in the narrower cells, VASP's r²SCAN+rVV10 gave the saddles' heights over their two ends within 0.008 eV of this program's on average (1.0% of their mean size), and 0.04 eV at worst."], "outcome": "On the lowest proposed path DFT couldn't converge this step's saddle, so the barrier is only an estimate, which may be too high or too low. The top is no stationary point: DFT relaxed it with its reacting coordinates held where PET-MAD's path was highest, and with springs on any other bond within the adsorbate that was about to part. Its distances from the slab were held too, as a first relaxation slid away from that point or was otherwise unsound. ", "entrance": "PET-MAD pressed the molecule through the layer onto the slab and lifted it off in several ways, and DFT relaxed only the highest point of the lowest one or two, with the height of its centre held and springs that keep its bonds from stretching far, which can raise it. A point whose layer then moved by over 0.8 Å is passed over, so the easiest way in may be lower. It lay 3.0 Å from the slab, and at 0.11 eV against the free molecule in rev-vdW-DF2. It was still 1.3 Å above the layer there, so that energy probably comes from bending the molecule or rearranging the layer, which weren't told apart. It may be a real cost of getting ready to bind, or may be the search's. In rev-vdW-DF2 it takes 0.6 eV/Å to hold it there, so it's on a steep slope, and the top lies elsewhere. The layer moved by up to 0.4 Å in that relaxation, so a point further in may lie higher.", "in_rev-vdW-DF2": {"apart": {"Co(tmeda)Cl2*": "Co to 2 Co and 2 Si; N to 1 Co; Cl to 1 Co (×2)"}, "at_the_top": {"bonds_to_the_slab_Å": {"Co1–Si(s)": [2.12], "Co1–Co(s)": [2.43, 2.58, 2.67], "Cl26–Co(s)": [2.24], "Cl27–Co(s)": [2.26]}, "own_bonds_Å": {"C2–N6": 1.45, "N6–C7": 1.46, "N6–C11": 1.46, "C11–C14": 1.53, "C14–N17": 1.46, "N17–C18": 1.45, "N17–C22": 1.45, "Co1–Cl26": 2.17, "Co1–Cl27": 2.19}, "bader_charge_e": -0.73, "bader_charges_e": {"Co1": 0.2, "C2": 0.34, "N6": -0.95, "C7": 0.33, "C11": 0.34, "C14": 0.34, "N17": -0.95, "C18": 0.34, "C22": 0.34, "Cl26": -0.47, "Cl27": -0.51}, "work_function_eV": {"the_layer_alone": 4.95, "with_it": 4.67}, "moment_of_the_cell_μB": 1.22, "wavenumbers_cm-1": "34 37 42 47 60 66 77 81 86 100 104 134 139 182 185 219 229 246 251 262 270 282 308 329 346 351 374 436 491 494 786 825 872 1009 1026 1033 1035 1054 1063 1080 1087 1116 1133 1174 1182 1256 1262 1266 1287 1320 1371 1388 1392 1412 1415 1423 1429 1429 1436 1441 1444 1448 1451 1454 1457 2779 2792 2800 2801 2809 2814 2954 2961 2969 2974 2982 2988 3009 3015 3023 3025", "to_the_nearest_spectators_Å": ["H4–H(l) 2.32", "H8–H(l) 2.32", "H3–H(l) 2.89"], "structure_Å": "Co1 0.00 0.00 1.35; C2 -3.55 -2.79 3.84; H3 -4.22 -1.98 3.51; H4 -3.59 -3.61 3.11; H5 -3.94 -3.18 4.81; N6 -2.19 -2.30 3.95; C7 -1.26 -3.38 4.25; H8 -1.38 -4.18 3.50; H9 -1.44 -3.82 5.26; H10 -0.22 -3.03 4.20; C11 -2.12 -1.19 4.90; H12 -2.51 -1.52 5.90; H13 -2.79 -0.39 4.53; C14 -0.72 -0.61 5.04; H15 -0.10 -1.24 5.73; H16 -0.24 -0.66 4.06; N17 -0.72 0.78 5.46; C18 0.59 1.39 5.26; H19 0.88 1.29 4.20; H20 1.38 0.92 5.88; H21 0.54 2.46 5.51; C22 -1.17 0.95 6.84; H23 -1.18 2.02 7.09; H24 -2.19 0.56 6.96; H25 -0.51 0.42 7.56; Cl26 -1.34 1.50 2.17; Cl27 1.52 -1.35 2.15; Co(s) 0.60 0.57 -0.93; Si(s) -1.05 -1.10 -0.13; Co(s) -1.89 1.17 0.03; Co(s) 1.21 -1.95 -0.01; H(l) -4.71 -3.13 1.13; H(l) -2.11 -4.40 1.31; H(l) -5.88 -1.51 1.20"}}, "notes": ["On the clean face's lowest proposed path DFT found no saddle, as it only rises towards the products, so there is no top to compare.", "Where a top lies below the reactants or the products, the barrier is only the rise to the higher of those.", "In RPBE the reactant lies above the free molecule at this structure, so barriers and rates from that state mean little there."], "doubts": ["Some of these results are doubtful; see the notes after them."], "notes_on_the_results": {"doubts": ["Co(tmeda)Cl2* on the clean face has a moment, but r²SCAN+rVV10 would make the whole slab a magnet. So that method ran without spin, and its energy includes rev-vdW-DF2's change with spin, of -0.00 eV.", "The top has a moment, but r²SCAN+rVV10 would make the whole slab a magnet. So that method ran without spin, and its energy includes rev-vdW-DF2's change with spin, of -0.03 eV."]}, "run_times": ["a search for a fragment's layers with the learned potential PET-MAD (165 atoms): 6,448 s on 16 vCPUs (Intel Xeon).", "anneals by molecular dynamics, and relaxations with a learned potential, and not DFT (144 atoms): 47 s on one shared H100.", "relaxations with a learned potential, and not DFT (144 atoms): 1 s on one shared H100.", "rev-vdW-DF2 relaxation of a slab in our DFT code, 4 runs (144 atoms): 123 to 362 s each on 16 vCPUs (AMD EPYC, Intel Xeon).", "rev-vdW-DF2 single point on a slab in our DFT code, with a search for lower electronic states, 5 runs (144 to 171 atoms): 45 to 1,797 s each on 16 vCPUs (AMD EPYC, Intel Xeon).", "a search for a fragment's poses with the learned potential PET-MAD (155 atoms): 836 s on 16 vCPUs (AMD EPYC).", "a search for a step's saddles with the learned potential PET-MAD, 2 runs (155 to 171 atoms): 4,291 to 8,201 s each on 16 vCPUs (AMD EPYC).", "a search for a fragment's poses among spectators with the learned potential PET-MAD (171 atoms): 1,359 s on 16 vCPUs (AMD EPYC).", "rev-vdW-DF2 search for a saddle and its ends in our DFT code, with the learned potential PET-MAD choosing the steps (171 atoms): 14,575 s on 16 vCPUs (Intel Xeon).", "r²SCAN+rVV10 single point on a slab in our DFT code, with a search for lower electronic states, 2 runs (144 to 171 atoms): 218 to 1,139 s each on 16 vCPUs (AMD EPYC, Intel Xeon).", "optB88-vdW single point on a slab in our DFT code, with a search for lower electronic states, 2 runs (144 to 171 atoms): 55 to 1,181 s each on 16 vCPUs (AMD EPYC).", "RPBE single point on a slab in our DFT code, with a search for lower electronic states, 2 runs (144 to 171 atoms): 41 to 1,164 s each on 16 vCPUs (AMD EPYC, Intel Xeon).", "rev-vdW-DF2 relaxation of a held top in our DFT code, with the learned potential PET-MAD choosing the steps (171 atoms): 470 s on 16 vCPUs (Intel Xeon).", "rev-vdW-DF2 force constants of an adsorbate by finite differences in our DFT code, 5 runs (171 atoms): 2,139 to 5,260 s each on 16 vCPUs (Intel Xeon)."]}